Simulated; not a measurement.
{"formula": "Mn8Ge", "space_group": "Fmmm", "property": "a calculation that gave no result", "of": {"calculation": "magnetocrystalline anisotropy", "settings": {"functional": "r2SCAN", "self-consistent": false}}, "method": {"name": "magnetocrystalline anisotropy, for the crystal as relaxed in r²SCAN", "program": "dft"}, "notes": ["The remaining notes are on the crystal's structure and ground state.", "r²SCAN can give a metal moments that are too large, or that the real one lacks, and can choose the wrong order.", "r²SCAN's large moments on Mn made several metals' volumes over 5% too large in our tests."], "caution": "The crystal's structure or ground state is in some doubt; see the notes after the results.", "structure": {"cell": {"a": 4.208, "b": 9.92, "c": 12.738}, "sites": [["Mn", "8h", 0, 0.3344, 0], ["Mn", "8i", 0, 0, 0.3316], ["Mn", "16m", 0, 0.1683, 0.1682], ["Ge", "4a", 0, 0, 0]], "relaxed_in": "r²SCAN", "starting_structure": "a calculated one from the Alexandria database"}, "ground_state": {"method": "r²SCAN", "program": "dft", "energy_above_hull_meV_per_atom": 28, "magnetic_order": "antiferromagnetic", "kind_of_order_is_decided_in_this_method": false}, "notes_on_the_results": {"notes": ["The anisotropy is not settled, since the spins' response to spin–orbit coupling comes out unstable. An unstable response may be the method's fault, or the calculated collinear order may be no minimum.", "The remaining notes are on the crystal's structure and ground state.", "The magnetic order is undecided, since the lowest states are too close to rank with confidence."]}, "run_times": {"this_calculation": ["r²SCAN single point with force-theorem magnetic anisotropy, stopped by an error, 3 runs (18 atoms, 162 k-points, spin-polarised): 85 s to 3.5 min each on 16 vCPUs (AMD EPYC), summing to 6.5 min."]}}